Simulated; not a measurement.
{"formula": "NaBaIF2", "space_group": "P4mm", "property": "relaxed structure and formation energy", "method": {"name": "r²SCAN+rVV10", "program": "dft"}, "notes": ["A learned potential took the relaxation's first steps, and DFT finished it. No distortion of lower symmetry was looked for, except any that an order of spins or orbitals brings, so the crystal may be unstable against one.", "The values with spin–orbit coupling rest on a further run, with no atom moved. All the others leave it out.", "The hull is built from a list of measured and predicted phases of these elements, in the same method. Most of those were relaxed by a learned potential and then loosely by DFT, which in a few left the potential's cell as it was.", "The formation energy is relative to bcc Na, bcc Ba, solid I₂ and F₂ molecules.", "Our list of phases has no other structure of this formula, so none was compared.", "The gap of a halide in r²SCAN+rVV10 is typically 25 to 35% too narrow, by our tests.", "With spin–orbit coupling a gap in r²SCAN+rVV10 is usually too narrow, so it needn't be nearer the real one than the gap without."], "values": {"formation_energy_eV_per_atom": -3.066, "energy_above_hull_meV_per_atom": 69, "cohesive_energy_eV_per_atom": 4.38, "band_gap_eV": 4.91, "gap_is_direct": true, "least_direct_gap_eV": 4.91, "density_g_per_cm3": 4.0, "volume_Å3_per_atom": 27.03, "magnetic_order": "none", "formation_energy_with_spin_orbit_eV_per_atom": -3.06, "band_gap_with_spin_orbit_eV": 4.58, "least_direct_gap_with_spin_orbit_eV": 4.58, "dimensions_of_bonding": 3, "is_polar": true, "nearest_neighbours_Å": {"Na–F": 2.32, "Ba–F": 2.56, "Na–I": 3.09}, "neighbours": {"Na": "4 F at 2.32 Å and 1 I at 3.09 Å [NaF₄I square pyramid; 1 more I at 3.85 Å]", "Ba": "4 F at 2.56 Å and 4 I at 3.62 Å [BaF₄I₄ square antiprism]", "I": "1 Na at 3.09 Å and 4 Ba at 3.62 Å", "F": "2 Na at 2.32 Å (144° apart) and 2 Ba at 2.56 Å"}, "shortest_distances_of_other_pairs_Å": {"Na–Ba": 3.71}, "lowest_mixture_of_other_formulas": [{"formula": "BaIF", "space_group": "P4/nmm", "share_of_atoms": 0.6, "formation_energy_eV_per_atom": -3.238, "structure_is_from": "the Materials Project"}, {"formula": "NaF", "space_group": "Fm-3m", "share_of_atoms": 0.4, "formation_energy_eV_per_atom": -2.981, "structure_is_from": "the Materials Project"}], "energy_above_that_mixture_meV_per_atom": 69}, "structure": {"cell": {"a": 4.415, "c": 6.934}, "sites": [["Na", "1a", 0, 0, 0], ["Ba", "1b", 0.5, 0.5, 0.2897], ["I", "1a", 0, 0, 0.5547], ["F", "2c", 0.5, 0, 0.1023]], "relaxed_in": "r²SCAN+rVV10", "before_relaxation": {"source": "a calculated one from the Alexandria database", "space_group": "P4mm", "cell": {"a": 4.483, "c": 7.163}, "sites": [["Na", "1a", 0, 0, 0], ["Ba", "1b", 0.5, 0.5, 0.2938], ["I", "1a", 0, 0, 0.5577], ["F", "2c", 0.5, 0, 0.109]]}}, "notes_on_the_results": {"notes": ["Through its 1 I and 4 F, Na shares edges with 4 Ba, and corners with 4 Na (Na–F–Na 144°) and 4 Ba. Through its 4 I and 4 F, Ba shares faces with 4 Ba, edges with 4 Na, and corners with 4 Na and 4 Ba.", "No moments survive from a start with parallel spins.", "The band gap is direct, at Γ. The valence bands are as high at Z, to within 0.01 eV."], "on_the_method": {"known_error": "On compounds with a large volume per atom in our tests, it missed measured formation enthalpies by 0.06 eV per atom and volumes by 1.7% on average. Its competing phases and elements may have used any of our builds. Put on one zero, their energies agreed within 0.13 meV per atom in nine of ten, but about one magnetic run in fifty ended in another state."}}, "run_times": {"relaxation_and_ground_state": ["The learned potential PET-MAD, first guess at the structure, which DFT may not use (5 atoms): 14 s on 4 vCPUs (AMD EPYC).", "r²SCAN+rVV10 single point, 3 runs (5 atoms): from 9 s (75 k-points) to 19 s (64 k-points, spin-polarised) on 4 vCPUs (Intel Xeon), summing to 38 s.", "r²SCAN+rVV10 relaxation (5 atoms, 64 k-points, 6 steps): 22 s on 4 vCPUs (Intel Xeon).", "r²SCAN+rVV10 single point with band energies, 2 runs (5 atoms, 64 k-points): 10 s (bands at 11 k-points) and 16 s (bands at 64 k-points) on 4 vCPUs (Intel Xeon).", "r²SCAN+rVV10+SOC single point with band energies (5 atoms, 75 k-points, bands at 11 k-points): 21 s on 4 vCPUs (Intel Xeon).", "r²SCAN+rVV10+SOC single point with band energies (5 atoms, 75 k-points, with a search for the band edges over many further k-points): 6 s on 16 vCPUs (Intel Xeon).", "Together these used 9.7 vCPU-minutes."]}}